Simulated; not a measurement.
{"formula": "Ga5As3S3", "space_group": "Pmm2", "property": "point defect", "of": {"defect": "C on As's site", "site": ["As", "1c", 0.5, 0, 0.2597]}, "method": {"name": "r²SCAN supercell at one k-point, searched from several starting structures in PBEsol, corrected for its size, and set against HSE06's band edges", "program": "VASP 6.6.1, with our DFT code for the band edges and the permittivity, and pydefect 0.10.1 for the correction", "known_error": "Twenty-four acceptors' levels were 0.26 eV from measured ones on average, and mostly too deep; formation energies were 0.5 eV off for Schottky and Frenkel pairs, nearly all in halides, and a like calculation of neutral oxygen vacancies was 0.8 eV off."}, "notes": ["Only the nearest neighbours are listed, so longer bonds may be left out.", "The remaining notes are on the crystal's structure and ground state.", "The gap in r²SCAN is typically 20 to 30% too narrow, by our tests."], "structure": {"cell": {"a": 3.884, "b": 11.606, "c": 5.577}, "sites": [["Ga", "1a", 0, 0, 0], ["Ga", "2g", 0, 0.3454, 0.0274], ["Ga", "2h", 0.5, 0.1748, 0.5042], ["As", "1c", 0.5, 0, 0.2597], ["As", "2g", 0, 0.1767, 0.7627], ["S", "1b", 0, 0.5, 0.7964], ["S", "2h", 0.5, 0.3401, 0.2738]], "relaxed_in": "r²SCAN", "starting_structure": "a calculated one, made by putting other elements into a structure from the Materials Project or the Crystallography Open Database and relaxing it with the learned potential PET-OMat"}, "values": {"host_band_gap_eV": 1.71, "stable_charges": [0, -1], "transition_levels": [{"charges": "0/-1", "above_valence_band_eV": 0.03, "below_conduction_band_eV": 1.68, "kind": "shallow acceptor"}], "formation_energy_with_fermi_level_at_valence_band_top_eV": {"0": 2.42, "-1": 2.45}, "formation_energy_with_fermi_level_in_mid_gap_eV": 1.6, "growth_for_these_energies": {"favours_the_defect": "most", "chemical_potentials_from_elements_at_0_K_eV": {"C": 0.0, "As": -0.31}, "in_equilibrium_with": ["the phases into which the crystal would decompose, in its place", "elemental C", "solid GaAs from the Materials Project", "solid Ga₂S₃ from the Materials Project", "solid GaS from the Materials Project"]}}, "ground_state": {"method": "r²SCAN", "program": "our DFT code", "energy_above_hull_meV_per_atom": 20, "magnetic_order": "none"}, "notes_on_the_results": {"notes": ["Charges from +1 to −1 were calculated, in a supercell of 55 atoms whose images lie 9.6 Å apart. There, at one mean-value k-point, away from Γ, VASP relaxed ten defect structures with PBEsol, and then, with r²SCAN, the best at each charge that the defect held. A relaxation stops, often at its first step in the second functional, once it is predicted to gain under 4 meV more in the first or 8 meV in the second, and that gain is counted. One that runs out of steps may have up to 50 meV left. The size correction (after Kumagai and Oba) uses a static permittivity of 10.2 to 12.7 by axis. Of two sites it is on the one that is lowest at a charge of −1, by 0.06 eV in PBEsol. Its other charges were started only there, and on another site its levels may differ.", "Aligned by the mean electrostatic potential, HSE06's valence-band top lies 0.19 eV below r²SCAN's, and its conduction-band bottom 0.23 eV above r²SCAN's, whose gap is 1.29 eV with the supercell's settings. Unless it is said below, a deep level stays put while those edges move, so its depth changes by that edge's shift.", "The level (0/−1) is shallow: no deeper state of its hole was found by a search that began in PBEsol, and a hydrogen-like model with a calculated band mass of 0.29 free-electron masses binds it by roughly 0.032 eV.", "At a charge of −1, it has 4 Ga at 2.02 Å, where As had 4 Ga at 2.43 Å.", "These energies put the crystal 20 meV per atom above its competing phases of other formulas, which is within the functional's error, so it is taken as level with them, which narrows the chemical potentials' range or fixes them."]}, "run_times": {"this_property": ["Our DFT code, r²SCAN single point (11 atoms, 32 k-points): 12 s on 4 vCPUs (Intel Xeon).", "Our DFT code, HSE06 single point with band energies (11 atoms, 64 k-points, bands at 4 k-points): 1.8 min on 16 vCPUs (AMD EPYC).", "Our DFT code, r²SCAN single point with band energies (11 atoms, 72 k-points, bands at 4 k-points): 20 s on 4 vCPUs (Intel Xeon).", "Our DFT code, r²SCAN DFPT Γ-point phonons, permittivity and Born charges with their ground state (11 atoms, 100 k-points, further k-points of its own for the field's response): 2.2 min on 16 vCPUs (Intel Xeon).", "pydefect, finite-size charge corrections, 9 runs: 2 to 3 s each on 4 vCPUs (AMD EPYC), summing to 21 s.", "Its runs, timed or not, include those on the perfect crystal, and any on an element, but not those behind its hull of competing phases."]}}